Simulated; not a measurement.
{"formula": "Sr2Pd4InBi3", "space_group": "P-4m2", "property": "Bader charges", "method": {"name": "r²SCAN+rVV10, with Bader's analysis of the density", "program": "our DFT code", "known_error": "In our tests on over 100 crystals, our DFT code's and VASP's mean charges of an element differed by 0.01 e in the median, and by about 0.3 e at most, in perchlorates, where our DFT code's match a calculation with all the electrons."}, "notes": ["Sites are numbered by element in the order of the structure's list, and are given only where an element's atoms differ by 0.05 e or more.", "A Bader charge is not an oxidation state: in a salt it's usually smaller, and in an alloy it also counts how the atoms share the space.", "Our own script averages the atoms' charges, and gives any maximum of the density on a bond between two like atoms of a non-metal or metalloid to those atoms.", "Electrons between the atoms, as in an electride, count as an atom's unless the density has a maximum there.", "The values leave out spin–orbit coupling."], "values": {"mean_charges_e": {"Sr": 1.42, "Pd": -0.72, "In": 0.28, "Bi": -0.08}, "charges_of_unlike_sites_e": {"Pd1": -0.58, "Pd2": -0.58, "Pd3": -0.87, "Bi1": -0.04, "Bi2": -0.1}, "mean_basin_volumes_Å3": {"Sr": 20.3, "Pd": 23.9, "In": 23.3, "Bi": 28.4}}, "structure": {"cell": {"a": 4.704, "c": 11.051}, "sites": [["Sr", "2g", 0, 0.5, 0.2399], ["Pd", "1a", 0, 0, 0], ["Pd", "1b", 0.5, 0.5, 0], ["Pd", "2g", 0, 0.5, 0.628], ["In", "1c", 0.5, 0.5, 0.5], ["Bi", "1d", 0, 0, 0.5], ["Bi", "2g", 0, 0.5, 0.8717]], "relaxed_in": "r²SCAN+rVV10", "starting_structure": "a calculated one from the Alexandria database"}, "ground_state": {"method": "r²SCAN+rVV10", "program": "our DFT code", "energy_above_hull_meV_per_atom": 50, "magnetic_order": "none"}, "run_times": {"this_property": ["Our DFT code, r²SCAN+rVV10 single point with Bader charges (10 atoms, 384 k-points): 48 s on 4 vCPUs (AMD EPYC)."]}}